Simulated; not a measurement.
{"formula": "Ca5Se4S", "space_group": "Immm", "property": "lattice thermal conductivity", "of": {"temperature_K": 600}, "method": {"name": "the phonons' Boltzmann equation with three-phonon, four-phonon and isotope scattering, and wave-like tunnelling between branches, on forces from r²SCAN+rVV10", "program": "The DFT code, phono3py 4.13 and FourPhonon 1.3, with our own scripts for the force constants", "known_error": "In our test of r²SCAN near 300 K on 44 crystals that are bonded in three dimensions, it lay typically 13% above single crystals' measured values and 50% above polycrystals', and one in ten was off by a factor of 2."}, "notes": ["Se and S are ordered here on sites with like surroundings, over which a real sample may mix them at random. The conductivity is the ordered model's. Scattering by disorder is left out, so the disordered alloy's may be several times lower, above all where it mixes unlike masses.", "The conductivity is a mean over directions, for the perfect lattice as it is at 0 K, whether or not that survives to this temperature.", "The force constants were fitted to the forces in 128 randomly displaced supercells, with Born charges found by perturbation theory with r²SCAN.", "The strongest bonds set the cubic forces' share, which says little of a loosely held atom.", "The carriers' medians are weighted by the heat that each mode carries, and that of the free path needn't be the product of the other two. These medians follow whichever modes still carry the heat, so more scattering can raise them.", "Branches are counted from the lowest at each wavevector.", "The phonons' mesh has 990 wavevectors, and a listed mode's share of the heat is that of all its equivalent wavevectors together. The modes nearest Γ also stand for the longer waves that the mesh misses, so their shares, and those of the lowest frequencies, depend on the mesh.", "Tunnelling between branches is in the conductivity, and is left out of the shares of the heat and of the medians.", "An element's sites are numbered in the order in which the structure lists them.", "Wavevectors q are in the reciprocal axes of the conventional cell.", "The remaining notes are on the crystal's structure and ground state.", "The gap in r²SCAN+rVV10 is typically 20 to 30% too narrow, by our tests."], "structure": {"cell": {"a": 4.141, "b": 5.866, "c": 20.731}, "sites": [["Ca", "2a", 0, 0, 0], ["Ca", "4i", 0, 0, 0.2008], ["Ca", "4i", 0, 0, 0.4041], ["Se", "4j", 0.5, 0, 0.0995], ["Se", "4j", 0.5, 0, 0.3017], ["S", "2d", 0.5, 0, 0.5]], "relaxed_in": "r²SCAN+rVV10", "starting_structure": "a calculated one from the Alexandria database"}, "values": {"conductivity_W_per_m_K": 5.4, "conductivity_by_axis_W_per_m_K": {"a": 5.8, "b": 6.0, "c": 4.4}, "isotopically_pure_conductivity_W_per_m_K": 5.5, "conductivity_in_100_nm_grains_W_per_m_K": 3.5, "conductivity_by_axis_within_one_100_nm_grain_W_per_m_K": {"a": 3.8, "b": 4.0, "c": 2.7}, "frequency_below_which_heat_is_carried_in_100_nm_grains_cm-1": {"50%": 90, "90%": 142}, "percent_of_heat_by_the_lowest_three_branches_in_100_nm_grains": 52, "lattice_thermal_diffusivity_mm2_per_s": 3.3, "isochoric_heat_capacity_MJ_per_m3_K": 1.62, "heat_carriers": {"median_free_path_nm": 22, "median_speed_km_per_s": 2.7, "median_lifetime_ps": 8.2, "percent_of_heat_capacity_that_carries_half_the_heat": 1.7}, "frequency_below_which_heat_is_carried_cm-1": {"50%": 63, "90%": 126}, "percent_of_heat_by_frequency_cm-1": {"0 to 20": 13, "20 to 40": 23, "40 to 60": 12, "60 to 80": 13, "80 to 100": 14, "100 to 120": 14, "120 to 140": 6, "140 to 160": 2, "over 160": 5}, "percent_of_heat_by_branch": {"1": 38, "2": 17, "3": 13, "4": 6, "5": 4, "6": 3, "7 to 30": 19}, "modes_that_carry_the_most_heat": [{"branch": 1, "at": "q = (1/15, 1/11, 1/3)", "equivalent_wavevectors": 8, "frequency_cm-1": 26, "speed_km_per_s": 2.8, "lifetime_ps": 130, "percent_of_heat": 3.7}, {"branch": 1, "at": "q = (1/15, 0, 0)", "equivalent_wavevectors": 2, "frequency_cm-1": 15, "speed_km_per_s": 2.9, "lifetime_ps": 350, "percent_of_heat": 3.5}, {"branch": 1, "at": "q = (1/15, 0, 1/3)", "equivalent_wavevectors": 4, "frequency_cm-1": 22, "speed_km_per_s": 2.8, "lifetime_ps": 200, "percent_of_heat": 3.2}, {"branch": 1, "at": "q = (0, 0, 1/3)", "equivalent_wavevectors": 2, "frequency_cm-1": 16, "speed_km_per_s": 2.9, "lifetime_ps": 300, "percent_of_heat": 3.2}, {"branch": 1, "at": "q = (0, 1/11, 0)", "equivalent_wavevectors": 2, "frequency_cm-1": 15, "speed_km_per_s": 2.8, "lifetime_ps": 320, "percent_of_heat": 3.0}, {"branch": 2, "at": "q = (0, 1/11, 0)", "equivalent_wavevectors": 2, "frequency_cm-1": 15, "speed_km_per_s": 2.9, "lifetime_ps": 320, "percent_of_heat": 3.0}, {"branch": 2, "at": "q = (1/15, 0, 1/3)", "equivalent_wavevectors": 4, "frequency_cm-1": 22, "speed_km_per_s": 2.8, "lifetime_ps": 180, "percent_of_heat": 2.9}, {"branch": 1, "at": "q = (1/15, 2/11, 1/3)", "equivalent_wavevectors": 8, "frequency_cm-1": 37, "speed_km_per_s": 2.8, "lifetime_ps": 66, "percent_of_heat": 1.6}], "heat_capacity_weighted_anharmonic_linewidth_percent_of_frequency": 2.2, "that_linewidth_without_four_phonon_scattering_percent": 1.1, "cubic_forces_at_classical_thermal_displacements_percent_of_harmonic": 26, "four_phonon_percent_of_heat_carrying_phonons_scattering": 15, "tunnelling_percent_of_conductivity": 6}, "ground_state": {"method": "r²SCAN+rVV10", "program": "dft", "energy_above_hull_meV_per_atom": 6, "magnetic_order": "none"}, "notes_on_the_results": {"notes": ["The conductivity would be 22% higher without four-phonon scattering, and 1% higher in the relaxation-time approximation.", "Our own correction for the longest sound waves, which phono3py's mesh samples poorly, gives 10% of the conductivity.", "The grains' walls are taken to scatter every phonon. The conductivity in grains includes 0.35 W/(m K) of tunnelling, which was calculated again with the walls' scattering added to the modes' widths. The values by axis within one grain include tunnelling.", "Tunnelling isn't calculated again for the mean values without four-phonon scattering and with one isotope of each element, but is held at 0.35 W/(m K).", "By the fitted force constants, the lowest optical mode at Γ is 82 cm⁻¹, moving the atoms mostly along b, with 71% of its kinetic energy on Se (52% on Se1 and 20% on Se2) and 29% on Ca (21% on Ca3); and the lowest mode of the waves that double the cell, at the zone-boundary point q = (0, 0, 1), is 44 cm⁻¹, moving the atoms mostly along b, with 68% of its kinetic energy on Se (49% on Se2 and 19% on Se1) and 32% on Ca (24% on Ca2). A mode can be low because its atoms are heavy, so these shares needn't show which atom is held most loosely.", "A separate calculation of its harmonic spectrum, by frozen waves, found no imaginary mode at its own wavevectors."]}, "run_times": {"this_property": ["Drawing of randomly displaced supercells: 1 s on 4 vCPUs (AMD EPYC).", "r²SCAN+rVV10 single point, 132 runs: from 6 s (30 atoms, 8 k-points) to 41 s (50 atoms, 24 k-points) on 16 vCPUs (AMD EPYC), summing to 29 min.", "r²SCAN DFPT permittivity and Born charges with their ground state (10 atoms, 64 k-points, further k-points of its own for the field's response): 25 s on 16 vCPUs (AMD EPYC).", "phono3py and FourPhonon, phonon Boltzmann transport with three-phonon scattering and randomly sampled four-phonon processes, after a fit of force constants to given forces (10 atoms, 990 three-phonon q-points): 3.5 min on 16 vCPUs (AMD EPYC).", "Together these used 8.7 vCPU-hours."]}}